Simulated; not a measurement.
{"formula": "C34H30N4O2", "space_group": "P-1", "property": "Bader charges", "method": {"name": "r²SCAN+rVV10, with Bader's analysis of the density", "program": "our DFT code", "known_error": "In our tests on over 100 crystals, our DFT code's and VASP's mean charges of an element differed by 0.01 e in the median, and by about 0.3 e at most, in perchlorates, where our DFT code's match a calculation with all the electrons."}, "notes": ["Sites are numbered by element in the order of the structure's list, and are given only where an element's atoms differ by 0.05 e or more.", "A Bader charge is not an oxidation state: in a salt it's usually smaller, and in an alloy it also counts how the atoms share the space.", "Our own script averages the atoms' charges, and gives any maximum of the density on a bond between two like atoms of a non-metal or metalloid to those atoms.", "The remaining notes are on the crystal's structure and ground state.", "In a crystal of molecules, the gap in r²SCAN+rVV10 was typically 35 to 45% narrower than by G₀W₀ in our tests."], "structure": {"cell": {"a": 8.831, "b": 9.148, "c": 9.696, "alpha": 73.89, "beta": 69.82, "gamma": 62.11}, "sites": [["C", "2i", 0.0091, 0.0332, 0.1778], ["C", "2i", 0.0692, 0.4898, 0.7869], ["C", "2i", 0.0847, 0.9402, 0.2962], ["C", "2i", 0.077, 0.4083, 0.6815], ["C", "2i", 0.0946, 0.1238, 0.0684], ["C", "2i", 0.1514, 0.7804, 0.4949], ["C", "2i", 0.2236, 0.483, 0.8018], ["C", "2i", 0.2416, 0.9408, 0.3023], ["C", "2i", 0.2512, 0.1228, 0.0759], ["C", "2i", 0.2405, 0.3134, 0.5933], ["C", "2i", 0.3275, 0.0313, 0.1934], ["C", "2i", 0.3449, 0.5968, 0.0927], ["C", "2i", 0.3857, 0.3936, 0.7101], ["C", "2i", 0.3968, 0.307, 0.6071], ["C", "2i", 0.413, 0.4233, 0.1259], ["C", "2i", 0.4286, 0.7982, 0.4877], ["C", "2i", 0.4314, 0.6734, 0.9675], ["H", "2i", 0.0426, 0.583, 0.3344], ["H", "2i", 0.0583, 0.4386, 0.1444], ["H", "2i", 0.0393, 0.1984, 0.9749], ["H", "2i", 0.1117, 0.9659, 0.8283], ["H", "2i", 0.1503, 0.6971, 0.5986], ["H", "2i", 0.1427, 0.2071, 0.522], ["H", "2i", 0.2189, 0.5474, 0.8826], ["H", "2i", 0.2242, 0.6736, 0.1645], ["H", "2i", 0.3128, 0.196, -0.0119], ["H", "2i", 0.3455, 0.3638, 0.2238], ["H", "2i", 0.3773, 0.8088, 0.9447], ["H", "2i", 0.4042, 0.7347, 0.6015], ["H", "2i", 0.4484, 0.0301, 0.1994], ["H", "2i", 0.4296, 0.9152, 0.4942], ["H", "2i", 0.5059, 0.3883, 0.7216], ["O", "2i", 0.2544, 0.2266, 0.4944], ["N", "2i", 0.0317, 0.8382, 0.4192], ["N", "2i", 0.2796, 0.8378, 0.4313]], "relaxed_in": "r²SCAN+rVV10", "starting_structure": "a measured one from the Crystallography Open Database"}, "values": {"mean_charges_e": {"C": 0.14, "H": 0.11, "O": -1.24, "N": -1.32}, "charges_of_unlike_sites_e": {"C1": -0.03, "C2": -0.05, "C3": 0.42, "C4": -0.05, "C5": -0.04, "C6": 1.09, "C7": -0.05, "C8": 0.37, "C9": -0.04, "C10": 0.57, "C11": 0.0, "C12": -0.05, "C13": -0.05, "C14": -0.04, "C15": -0.06, "C16": 0.37, "C17": -0.05, "H1": 0.06, "H2": 0.06, "H3": 0.05, "H4": 0.06, "H5": 0.15, "H6": 0.64, "H7": 0.06, "H8": 0.05, "H9": 0.07, "H10": 0.07, "H11": 0.05, "H12": 0.06, "H13": 0.06, "H14": 0.09, "H15": 0.06}, "mean_basin_volumes_Å3": {"C": 10.6, "H": 6.2, "O": 17.5, "N": 12.6}}, "ground_state": {"method": "r²SCAN+rVV10", "program": "our DFT code", "energy_above_hull_meV_per_atom": 167, "magnetic_order": "none"}, "notes_on_the_results": {"notes": ["The remaining notes are on the crystal's structure and ground state.", "Its volume ends 5% smaller than in the measured structure from which it began. The calculation leaves out thermal and zero-point expansion."]}, "run_times": {"this_property": ["Our DFT code, r²SCAN+rVV10 single point with Bader charges (70 atoms, 80 k-points): 72 s on 16 vCPUs (Intel Xeon)."]}}